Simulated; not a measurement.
{"formula": "Mo5Pt4", "space_group": "I4/mmm", "property": "electric field gradients and quadrupole couplings", "method": {"name": "r²SCAN", "program": "dft", "known_error": "These runs use's own PAW data, which differ from the ground state's."}, "notes": ["The gradients are for atoms at rest. Vzz is the tensor's principal value of largest size. A coupling is the size of eQVzz/h, for the isotope's tabulated quadrupole moment Q (Stone, IAEA, INDC(NDS)-0833, 2021). A site's number counts its element's sites in the structure's order.", "Spin–orbit coupling is left out, which can move the gradients at and beside Pt. In our tests it moved some heavy elements' by next to nothing, and Bi's in Bi₂Se₃ by over half.", "We haven't compared a gradient at Pt with measurement, so the known error doesn't cover it."], "caution": "Some of these results are doubtful; see the notes after them.", "structure": {"cell": {"a": 8.425, "c": 3.883}, "sites": [["Mo", "2a", 0, 0, 0], ["Mo", "8h", 0.3285, 0.3285, 0], ["Pt", "8i", 0.3268, 0, 0]], "relaxed_in": "r²SCAN", "starting_structure": "a calculated one from the Alexandria database"}, "values": {"sites": {"Mo1": {"Vzz_1e21_V_per_m2": 2.17, "asymmetry": 0.0, "isotope": "95Mo", "quadrupole_coupling_size_MHz": 1.16, "highest_NQR_line_MHz": 0.347}, "Mo2": {"Vzz_1e21_V_per_m2": -1.27, "asymmetry": 0.95, "isotope": "95Mo", "quadrupole_coupling_size_MHz": 0.675, "highest_NQR_line_MHz": 0.18}, "Pt": {"Vzz_1e21_V_per_m2": 1.87, "asymmetry": 0.27, "Vzz_axis": "along c"}}}, "ground_state": {"method": "r²SCAN", "program": "dft", "energy_above_hull_meV_per_atom": 101, "magnetic_order": "none"}, "notes_on_the_results": {"notes": ["By Löwdin's projections in the DFT code, Pt's d orbitals hold 8.83 electrons, and dxy + dx²−y² − (dxz + dyz)/2 − dz² is 0.00, with z along the axis of Vzz. These counts move charge from anions to cations, so they compare only between sites with like neighbours, and to about 0.03 electron. A positive imbalance makes Vzz more positive, but uneven p orbitals, which aren't counted, often outweigh it.", "The gradient at Pt is what is left of large parts that cancel.", "At Mo1 and Mo2, a coarser mesh of k-points may change the gradient by up to a quarter, or by 0.04 × 10²¹ V/m² where it is small.", "Where the asymmetry is near 1, Vzz's sign and axis say little."]}, "run_times": {"this_property": ["r²SCAN single point with electric field gradients (9 atoms, 3,000 k-points): 85 s on 4 vCPUs (Intel Xeon).", "r²SCAN single point with electric field gradients on a coarser k-mesh as a check (9 atoms, 1,440 k-points): 75 s on 4 vCPUs (Intel Xeon).", "r²SCAN single point (9 atoms, 648 k-points): 48 s on 4 vCPUs (Intel Xeon).", "Together these used 14 vCPU-minutes."]}}